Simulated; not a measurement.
{"formula": "K2SnCl2F4", "space_group": "I4/mmm", "property": "Bader charges", "method": {"name": "r²SCAN, with Bader's analysis of the density", "program": "our DFT code", "known_error": "In our tests on over 100 crystals, our DFT code's and VASP's mean charges of an element differed by 0.01 e in the median, and by about 0.3 e at most, in perchlorates, where our DFT code's match a calculation with all the electrons."}, "notes": ["A Bader charge is not an oxidation state: in a salt it's usually smaller, and in an alloy it also counts how the atoms share the space.", "Our own script averages the atoms' charges, and gives any maximum of the density on a bond between two like atoms of a non-metal or metalloid to those atoms.", "The values leave out spin–orbit coupling.", "The remaining notes are on the crystal's structure and ground state.", "The gap of a halide in r²SCAN is typically 25 to 35% too narrow, by our tests."], "structure": {"cell": {"a": 6.935, "c": 8.701}, "sites": [["K", "4d", 0, 0.5, 0.25], ["Sn", "2a", 0, 0, 0], ["Cl", "4e", 0, 0, 0.2789], ["F", "8i", 0.2852, 0, 0]], "relaxed_in": "r²SCAN", "starting_structure": "a calculated one, made by putting other elements into a structure from the Materials Project or the Crystallography Open Database and relaxing it with the learned potential PET-OMat"}, "values": {"mean_charges_e": {"K": 0.91, "Sn": 2.63, "Cl": -0.67, "F": -0.77}, "mean_basin_volumes_Å3": {"K": 21.5, "Sn": 10.2, "Cl": 37.1, "F": 17.4}}, "ground_state": {"method": "r²SCAN", "program": "our DFT code", "energy_above_hull_meV_per_atom": 0, "magnetic_order": "none"}, "notes_on_the_results": {"notes": ["The basins leave out 6% of the cell, where the density is under 0.001 electrons per bohr³."]}, "run_times": {"this_property": ["Our DFT code, r²SCAN single point with Bader charges (9 atoms, 192 k-points): 7 s on 4 vCPUs (AMD EPYC)."]}}